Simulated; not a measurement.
{"property": "core-level binding energies and their shifts (XPS)", "surface": "hydroxylated monoclinic ZrO₂(-111), with 4.5 bridging OH per nm²", "species": "AlEt3 (triethylaluminium), adsorbed whole. Its Al is bonded to 1 O of the surface; 1 of its C is bonded to 1 Zr of the surface. Within the slab 1 Zr–O bond opened.", "structure_from": "r²SCAN+rVV10 in our DFT code relaxed it, after a search with a learned potential. It's the lowest structure found in which the adsorbate stays whole, and its reactions, which may lead lower, weren't searched for. In that functional it lies at -2.24 eV from the clean slab and the free adsorbate.", "series": ["Core levels after adsorption of compounds of Al on hydroxylated monoclinic ZrO₂(-111), with 4.5 bridging OH per nm², changing the ligands", "Core levels after adsorption of AlEt3 on hydroxylated crystalline oxides, changing the oxide", "Core levels after adsorption of AlEt3 on monoclinic ZrO₂(-111), changing how the surface is ended"], "slab": "The slab was cut from the bulk crystal, with 3 trilayers, of which the lowest is held. Water was split on it, at places that were sought with the learned potential PET-MAD and ranked in r²SCAN+rVV10. Its back has the same ending, which is held too. Here its cell has 27 H, 78 O, 36 Zr, Al and 6 C in all, on 1.33 nm², which makes 0.75 of the added species per nm². Every OH bridges two Zr, whereas half of those on the like face of HfO₂ are terminal, so the two differ in their sites as well as their cation.", "definition": "A binding energy is the energy that takes one electron out of that atom's core shell, with the other electrons relaxed and the nuclei held, as in the main line of an X-ray photoelectron spectrum (XPS). It counts from the clean face's vacuum level, with the substrate's own lines held where they are on the clean face, as spectra are aligned in practice. A measured spectrum counts from the sample's Fermi level, and so lies several eV lower, so it's the distances between the lines here, the substrate's included, that compare with one. A shift is this line less the other, so that a positive one is a higher binding energy. Its initial-state part is the change in the depth of the shell's Kohn–Sham level without a hole, and its final-state part is the rest, which is negative where the hole is better screened. Satellites, multiplets and vibrations are left out.", "method": "Plane-wave PAW DFT in VASP 6.6.1, in r²SCAN, HSE06 and PBEsol, all on that one structure, with a cutoff of 450 eV, real-space projectors, Gaussian smearing of 0.05 eV, the Γ point, and the Coulomb kernel cut off across the vacuum. The PAW files are H, O, Zr_sv, Al_GW and C. Each energy is the difference of two self-consistent total energies, with and without the hole (ΔSCF). The hole is spherical and has no spin, and the rest of the core is frozen. The runs have no spin. The electron leaves the slab. Our own classical correction turns the thin slab, with a hole in every cell, into a thick solid with one hole. It treats the hole as a charge in a layered dielectric (after Komsa and Pasquarello, Phys. Rev. Lett. 110, 095505, 2013), whose permittivity is the slab's own answer to a field in r²SCAN. With a hole the bands' fillings are held, with few or no empty bands, so VASP's warnings of too few bands and of their order are expected. The energy is minimised until a step gains under 3 meV, or for at most 16 steps (twice, if those still gain over 30), in PBEsol from the ground state's orbitals, and then in each other functional from the last one's. That aims at the state which grows out of the ground state, though where the hole pulls an empty level down, electrons can drift into it. Charges are Bader's, from critic2, and count the hole's own. They're only a rough guide to a shift, since a hole makes its atom's basin swell, and the border between two atoms of one element moves easily. So a species' gain of Bader electrons overstates what the hole draws from the slab, most of all where its atom is bonded to the surface. A bond here is a distance within about 0.4 Å of the sum of two covalent radii.", "scale": "The calculation gives only differences, so each functional is made to match one measured line of each element, which no shift depends on: Al 2p3/2 at 72.7 eV from the Fermi level in aluminium (as given by Preobrajenski et al., 2021), with HSE06 made to match r²SCAN on AlCl3 gas instead; C 1s at 290.84 eV in CH4 gas (as given by Wang and Chong, 2025); Zr 3d5/2 at 178.8 eV from the Fermi level in zirconium (as given by the X-Ray Data Booklet), with HSE06 made to match r²SCAN on ZrCl4 gas instead; O 1s at 539.9 eV in H2O gas (as given by Ozaki et al., 2016). ", "known_errors": "Our lab check was on OH, water and small molecules on oxides, half of them on TiO₂. r²SCAN missed 14 measured shifts between two lines of one element in one sample by 0.30 eV on average, or 11% of their mean size (HSE06 by 0.31 eV and PBEsol by 0.29 eV), and by 1.1 at most, and had the right sign in 14 of the 14 of 0.2 eV or more. It missed 4 distances between lines of unlike elements by 0.34 eV on average, or 0.16% (HSE06 by 0.26 eV and PBEsol by 0.53 eV), and by 0.5 at most. That met our own marks. It had no case like this one, with such a species on this sort of substrate, so these values' errors may be larger. A transition metal's own line in a compound is less sure: r²SCAN missed 6 measured shifts of Ti, Cr, Fe and Co between gases by 0.45 eV on average, or 18% (HSE06 by 0.30 eV). The scale of Al and Zr is set in a metallic crystal, and carries over to other materials less well. On such scales r²SCAN's binding energies of gases were off from measurements by -0.1 to +0.1 eV for Sn, -1.2 to -0.3 eV for Ti, -1.1 to -0.3 eV for Cr, +0.3 to +0.4 eV for Fe and +0.2 to +0.9 eV for Co (at most 0.3%), and no other element was tested. A distance between such a line and another element's has that error too, and shifts between like compounds should be surer. On the molecules by which we chose the PAW files, r²SCAN's shifts differed on average from those of all-electron PySCF, whose whole core relaxes, by 0.15 eV for Al (6%; 6 molecules; 0.09 eV in the final-state part alone), 0.05 eV for C (1%; 10 molecules; 0.03 eV in the final-state part alone), 0.05 eV for Zr (2%; 4 molecules; 0.05 eV in the final-state part alone) and 0.03 eV for O (2%; 8 molecules; 0.05 eV in the final-state part alone). In tests on a few insulators and semiconductors, a line moved by 0.03 eV on average and 0.16 at most with the holes twice as far apart, at the same coverage (21 holes, in PBEsol); by 0.03 eV on average and 0.10 at most with a thicker slab (9 holes, in PBEsol); by 0.01 eV on average and 0.08 at most with a finer k-mesh (15 holes, in PBEsol); by 0.03 eV on average and 0.13 at most with a cutoff of 600 eV and exact projectors (9 holes, in r²SCAN). Between our thin slabs of one compound, the distance of the substrate's own lines from each other varies by up to about 0.4 eV (0.7 in SrTiO₃). No shift of a surface species from a free molecule was checked against measurements, and such a one also has the error of the face's vacuum level. The lines are for this coverage, and include the field of the species in the other cells. In three PBEsol tests outside metals, a quarter of the coverage moved a line by 0.14 to 0.37 eV, or 14 to 27% of the species' change to the vacuum level. A line also depends on its structure: bonds 0.02 Å shorter moved one molecule's Hf 4f by 0.22 eV.", "substrate": {"about": "Its own lines are of a hole on one atom near the clean slab's middle, which is only 5 Å under its outermost atoms, moved by their initial-state shifts to the mean of that element's atoms there.", "binding_energy_eV": {"Zr 3d5/2": {"r²SCAN": 186.1, "HSE06": 186.12, "PBEsol": 185.78}, "O 1s": {"r²SCAN": 534.66, "HSE06": 534.63, "PBEsol": 534.83}}, "standard_deviation_of_those_atoms'_levels_in_r²SCAN_eV": {"Zr": 0.05, "O": 0.22}, "electronic_permittivity_in_the_slab's_middle_in_r²SCAN": 4.9, "change_of_the_vacuum_level_from_the_clean_face's_in_r²SCAN_eV": 0.47}, "lines": [{"line": "Al 2p3/2", "atom": "Al1", "which_is": "Al in AlEt3, bonded to 3 C, and to O of the surface", "atoms_like_it_with_itself": 1, "bond_lengths_ang": {"C": [1.98, 2.01, 2.03], "surface O": [1.87]}, "height_over_the_clean_face's_outermost_heavy_atom_ang": 1.8, "binding_energy_eV": {"r²SCAN": 76.66, "HSE06": 76.59, "PBEsol": 76.59}, "shifts": [{"from": "free AlEt3's Al bonded to 3 C", "eV": {"r²SCAN": -2.25, "HSE06": -2.29, "PBEsol": -2.29}, "initial-state_part_in_r²SCAN_eV": -0.98, "final-state_part_in_r²SCAN_eV": -1.27}], "in_r²SCAN": {"bader_charge_without_and_with_the_hole_e": [2.32, 2.41], "species'_gain_of_bader_electrons_with_the_hole": 0.2, "correction_for_the_hole's_images_already_included_eV": 2.78}}, {"line": "C 1s", "atom": "C2", "which_is": "C in AlEt3, bonded to 2 H, C and Al, and to Zr of the surface", "atoms_like_it_with_itself": 1, "bond_lengths_ang": {"H": [1.11, 1.11], "C": [1.53], "Al": [2.03], "surface Zr": [2.88]}, "height_over_the_clean_face's_outermost_heavy_atom_ang": 1.1, "binding_energy_eV": {"r²SCAN": 288.14, "HSE06": 288.19, "PBEsol": 288.22}, "shifts": [{"from": "free AlEt3's C bonded to 2 H, C and Al", "eV": {"r²SCAN": -1.22, "HSE06": -1.2, "PBEsol": -1.26}, "initial-state_part_in_r²SCAN_eV": 0.19, "final-state_part_in_r²SCAN_eV": -1.41}], "in_r²SCAN": {"bader_charge_without_and_with_the_hole_e": [-0.51, -1.25], "species'_gain_of_bader_electrons_with_the_hole": 0.15, "correction_for_the_hole's_images_already_included_eV": 2.64}}, {"line": "C 1s", "atom": "C3", "which_is": "C in AlEt3, bonded to 2 H, C and Al", "atoms_like_it_with_itself": 1, "bond_lengths_ang": {"H": [1.1, 1.1], "C": [1.54], "Al": [1.98]}, "height_over_the_clean_face's_outermost_heavy_atom_ang": 3.7, "binding_energy_eV": {"r²SCAN": 287.61, "HSE06": 287.64, "PBEsol": 287.75}, "shifts": [{"from": "free AlEt3's C bonded to 2 H, C and Al", "eV": {"r²SCAN": -1.75, "HSE06": -1.76, "PBEsol": -1.73}, "initial-state_part_in_r²SCAN_eV": -0.94, "final-state_part_in_r²SCAN_eV": -0.81}], "in_r²SCAN": {"bader_charge_without_and_with_the_hole_e": [-0.63, -1.26], "species'_gain_of_bader_electrons_with_the_hole": 0.11, "correction_for_the_hole's_images_already_included_eV": 3.06}}, {"line": "C 1s", "atom": "C4", "which_is": "C in AlEt3, bonded to 2 H, C and Al", "atoms_like_it_with_itself": 1, "bond_lengths_ang": {"H": [1.1, 1.11], "C": [1.53], "Al": [2.01]}, "height_over_the_clean_face's_outermost_heavy_atom_ang": 1.3, "binding_energy_eV": {"r²SCAN": 287.72, "HSE06": 287.76, "PBEsol": 287.82}, "shifts": [{"from": "free AlEt3's C bonded to 2 H, C and Al", "eV": {"r²SCAN": -1.64, "HSE06": -1.63, "PBEsol": -1.66}, "initial-state_part_in_r²SCAN_eV": -0.32, "final-state_part_in_r²SCAN_eV": -1.32}], "in_r²SCAN": {"bader_charge_without_and_with_the_hole_e": [-0.6, -1.3], "species'_gain_of_bader_electrons_with_the_hole": 0.14, "correction_for_the_hole's_images_already_included_eV": 2.69}}, {"line": "C 1s", "atom": "C5", "which_is": "C in AlEt3, bonded to 3 H and C", "atoms_like_it_with_itself": 2, "bond_lengths_ang": {"H": [1.09, 1.1, 1.1], "C": [1.54]}, "height_over_the_clean_face's_outermost_heavy_atom_ang": 3.9, "binding_energy_eV": {"r²SCAN": 289.09, "HSE06": 289.09, "PBEsol": 289.12}, "shifts": [{"from": "free AlEt3's C bonded to 3 H and C", "eV": {"r²SCAN": -1.26, "HSE06": -1.26, "PBEsol": -1.25}, "initial-state_part_in_r²SCAN_eV": -0.41, "final-state_part_in_r²SCAN_eV": -0.85}], "in_r²SCAN": {"bader_charge_without_and_with_the_hole_e": [0.01, -1.05], "species'_gain_of_bader_electrons_with_the_hole": 0.09, "correction_for_the_hole's_images_already_included_eV": 3.1}}, {"line": "C 1s", "atom": "C6", "which_is": "C in AlEt3, bonded to 3 H and C", "atoms_like_it_with_itself": 1, "bond_lengths_ang": {"H": [1.09, 1.09, 1.1], "C": [1.53]}, "height_over_the_clean_face's_outermost_heavy_atom_ang": 2.0, "binding_energy_eV": {"r²SCAN": 289.28, "HSE06": 289.29, "PBEsol": 289.26}, "shifts": [{"from": "free AlEt3's C bonded to 3 H and C", "eV": {"r²SCAN": -1.07, "HSE06": -1.06, "PBEsol": -1.11}, "initial-state_part_in_r²SCAN_eV": 0.12, "final-state_part_in_r²SCAN_eV": -1.19}], "in_r²SCAN": {"bader_charge_without_and_with_the_hole_e": [0.04, -1.11], "species'_gain_of_bader_electrons_with_the_hole": 0.11, "correction_for_the_hole's_images_already_included_eV": 2.76}}, {"line": "Zr 3d5/2", "atom": "Zr7", "which_is": "surface Zr bonded to 6 O, and to C of the species", "atoms_like_it_with_itself": 1, "bond_lengths_ang": {"O": [2.07, 2.11, 2.13, 2.14, 2.15, 2.18], "species C": [2.88]}, "height_over_the_clean_face's_outermost_heavy_atom_ang": -1.8, "doubt": "Its energy was slow to settle, probably as electrons drifted into a level that the hole pulls down. So every functional's value may include some or all of that transfer, and a measured line may be split, or lie higher. ", "binding_energy_eV": {"r²SCAN": 186.13, "HSE06": 186.19, "PBEsol": 185.79}, "shifts": [{"from": "the substrate's own line", "eV": {"r²SCAN": 0.02, "HSE06": 0.07, "PBEsol": 0.01}, "initial-state_part_in_r²SCAN_eV": 0.05, "final-state_part_in_r²SCAN_eV": -0.03}], "in_r²SCAN": {"bader_charge_without_and_with_the_hole_e": [2.62, 2.63], "correction_for_the_hole's_images_already_included_eV": 2.37}}, {"line": "O 1s", "atom": "O8", "which_is": "surface O bonded to H and Zr, and to Al of the species", "atoms_like_it_with_itself": 1, "bond_lengths_ang": {"H": [0.96], "Zr": [2.18], "species Al": [1.87]}, "height_over_the_clean_face's_outermost_heavy_atom_ang": 0.9, "binding_energy_eV": {"r²SCAN": 536.47, "HSE06": 536.42, "PBEsol": 536.47}, "shifts": [{"from": "the substrate's own line", "eV": {"r²SCAN": 1.81, "HSE06": 1.79, "PBEsol": 1.64}, "initial-state_part_in_r²SCAN_eV": 0.46, "final-state_part_in_r²SCAN_eV": 1.35}], "in_r²SCAN": {"bader_charge_without_and_with_the_hole_e": [-1.41, -0.95], "correction_for_the_hole's_images_already_included_eV": 2.63}}], "agreement_of_the_functionals": {"shifts_whose_sign_they_agree_on": 7, "shifts_whose_sign_they_disagree_on": 0, "other_shifts_within_0.1_eV_of_zero_in_one_or_more": 1, "their_mean_span": "0.05 eV, or 4% of the shifts' mean size"}, "clean_face's_top_atoms'_binding_energies_in_r²SCAN_eV": ["O bonded to H and 2 Zr, 0.0 Å deep: 535.68", "O bonded to H and 2 Zr, 0.3 Å deep: 536.22", "Zr bonded to 7 O, 1.2 Å deep: 186.55", "O bonded to 3 Zr, 1.2 Å deep: 534.07", "Zr bonded to 6 O, 1.7 Å deep: 185.88", "O bonded to 4 Zr, 2.6 Å deep: 534.58", "Zr bonded to 7 O, 2.0 Å deep: 186.24", "O bonded to 3 Zr, 1.8 Å deep: 534.34", "O bonded to 3 Zr, 2.8 Å deep: 534.17"], "structure": {"about": "In Å, with z along the outward normal. The atoms with lines are numbered, and the rest of the species and the slab's nearest atoms follow.", "cell_ang": [[11.97, 0.0, 0.0], [-4.981, 11.115, 0.0], [0.0, 0.0, 25.0]], "atoms": ["Al1 0.00 0.00 0.00", "C2 -1.88 -0.18 -0.74", "C3 0.00 0.58 1.90", "C4 1.06 -1.64 -0.50", "C5 -0.49 2.02 2.08", "C6 -3.09 -0.42 0.15", "Zr7 -1.91 0.12 -3.60", "O8 0.64 1.50 -0.92", "H -4.04 -0.47 -0.40", "H -2.99 -1.35 0.71", "H -3.19 0.38 0.90", "H -2.05 0.76 -1.30", "H -1.79 -1.01 -1.46", "C 1.91 -2.35 0.55", "H 1.30 -2.66 1.41", "H 2.41 -3.25 0.17", "H 2.69 -1.69 0.94", "H 1.71 -1.33 -1.33", "H 0.31 -2.36 -0.88", "H 0.21 2.74 1.65", "H -1.46 2.19 1.60", "H -0.61 2.31 3.13", "H -0.65 -0.10 2.47", "H 0.99 0.47 2.36", "H 0.36 2.33 -0.54", "H -3.09 -2.47 -1.49", "O -3.85 -0.48 -3.19", "O -1.51 -1.88 -4.16", "O 0.08 -0.27 -2.95", "O -2.99 1.94 -3.29", "O -2.31 0.09 -5.72", "O -0.68 1.76 -4.35", "Zr 1.11 1.69 -3.04", "O 2.86 0.64 -2.18", "O 2.60 -1.74 -3.63", "H -7.79 -1.76 -1.38", "Zr 0.61 -2.30 -3.39", "O -0.66 -3.83 -2.72", "H 3.13 0.89 -1.29", "O 0.02 3.54 -2.70", "O -3.59 -3.05 -2.08", "O -7.32 -2.48 -1.82", "H -3.19 3.68 -1.49", "O 1.83 -4.12 -3.04", "O -6.29 -0.15 -2.70", "Zr -1.16 -1.77 -6.26", "Zr -5.03 1.33 -3.45", "O 2.55 3.29 -3.01"]}, "run_times": ["the ground state of a slab in VASP, in PBEsol and then r²SCAN and then HSE06, with its answer to a field (148 atoms): 3,982 s on 16 vCPUs (AMD EPYC).", "a core hole of a slab in VASP, in PBEsol and then r²SCAN and then HSE06, 8 runs (148 atoms): 1,918 to 2,893 s each on 16 vCPUs (AMD EPYC, Intel Xeon)."]}